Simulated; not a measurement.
{"formula": "ZnSnP2O7", "space_group": "P-1", "property": "dielectric response", "method": {"name": "r²SCAN perturbation theory, at 0 K", "program": "dft", "known_error": "In our tests against measurements, in r²SCAN, electronic permittivities of main-group and closed-shell compounds were typically 4% too high (65 crystals), and static ones under 20 were 4% off (85, mostly measured at room temperature)."}, "notes": ["The indices and the reflectance, at normal incidence, hold well below the gap and above the vibrations, and the polarisability is by Clausius and Mossotti's relation. A single permittivity is a mean over directions, and the single index and the reflectance follow from the mean electronic permittivity. The principal indices are listed lowest first, and the birefringence is their spread.", "Tensors have x along a and y in the plane of a and b, and a Born tensor is that of the atom at its site's listed position, with a row for each direction of the field. An element's sites are numbered in the structure's order.", "The listed frequencies are harmonic, at Γ and transverse, with each degenerate set given once. Stability away from Γ wasn't calculated.", "The values leave out spin–orbit coupling.", "The remaining notes are on the crystal's structure and ground state.", "The gap in r²SCAN is typically 20 to 30% too narrow, by our tests."], "caution": "The crystal's structure or ground state is in some doubt; see the notes after the results.", "values": {"static_permittivity": 7.94, "electronic_permittivity": 3.04, "ionic_permittivity": 4.9, "refractive_index": 1.74, "principal_refractive_indices": [1.717, 1.732, 1.777], "birefringence": 0.06, "reflectance_below_the_gap": 0.073, "electronic_polarisability_Å3_per_formula_unit": 14.8, "static_permittivity_tensor": [[8.1, -0.61, 0.11], [-0.61, 8.35, 0.35], [0.11, 0.35, 7.37]], "electronic_permittivity_tensor": [[3.12, 0.03, 0.07], [0.03, 3.0, 0.03], [0.07, 0.03, 2.98]], "born_charges_e": [{"site": "Zn", "mean": 2.2, "tensor": [[2.4, -0.17, 0.24], [-0.08, 2.22, 0], [0.02, -0.05, 1.99]]}, {"site": "Sn", "mean": 3.01, "tensor": [[3.31, 0.24, -0.13], [0.1, 2.66, 0.26], [-0.07, 0.22, 3.06]]}, {"site": "P1", "mean": 3.95, "tensor": [[4.06, 0.41, 0.25], [0.06, 4.06, -0.32], [-0.24, 0.29, 3.71]]}, {"site": "P2", "mean": 3.69, "tensor": [[3.51, -0.12, -0.14], [0.42, 3.86, 0.05], [0.73, -0.56, 3.71]]}, {"site": "O1", "mean": -1.84, "tensor": [[-3.18, -0.66, -0.62], [-0.36, -1.13, -0.02], [-0.6, -0.16, -1.21]]}, {"site": "O2", "mean": -1.82, "tensor": [[-1.67, 0.27, 0.11], [0.27, -1.81, -0.85], [0.26, -0.93, -1.97]]}, {"site": "O3", "mean": -1.8, "tensor": [[-1.33, -0.21, -0.57], [-0.34, -1.41, -1.03], [-0.73, -0.64, -2.64]]}, {"site": "O4", "mean": -1.97, "tensor": [[-1.18, 0.29, -0.25], [0.19, -3.48, 0.71], [-0.2, 0.58, -1.26]]}, {"site": "O5", "mean": -2.01, "tensor": [[-2.46, -0.16, 0.59], [-0.29, -1.98, 0.86], [0.61, 0.64, -1.6]]}, {"site": "O6", "mean": -1.77, "tensor": [[-1.3, -0.26, 0.35], [-0.37, -1.47, 0.2], [0.32, 0.29, -2.53]]}, {"site": "O7", "mean": -1.65, "tensor": [[-2.16, 0.4, 0.16], [0.4, -1.52, 0.13], [-0.11, 0.31, -1.26]]}], "infrared_active_frequencies_cm-1": [51, 77, 96, 138, 142, 168, 187, 203, 219, 224, 256, 289, 335, 378, 404, 459, 477, 484, 542, 573, 581, 599, 708, 902, 982, 1014, 1039, 1081, 1120, 1146], "permittivity_that_each_adds": [0.16, 0.45, 0.11, 0.5, 0.31, 0.25, 0.67, 0.35, 0.18, 0.24, 0.3, 0.12, 0.03, 0.01, 0.01, 0.02, 0.15, 0.19, 0.08, 0.06, 0.02, 0.02, 0.03, 0.22, 0.09, 0.01, 0.04, 0.14, 0.11, 0.05], "other_optical_frequencies_cm-1": [55, 74, 86, 94, 100, 116, 138, 141, 171, 189, 217, 233, 243, 270, 299, 343, 376, 418, 427, 490, 507, 544, 564, 584, 608, 729, 915, 1013, 1040, 1054, 1083, 1103, 1143], "highest_polar_longitudinal_frequency_cm-1": 1229}, "structure": {"cell": {"a": 6.816, "b": 6.854, "c": 7.269, "alpha": 70.4, "beta": 85.64, "gamma": 73.87}, "sites": [["Zn", "2i", 0.2106, 0.4609, 0.0798], ["Sn", "2i", 0.268, 0.7786, 0.4065], ["P", "2i", 0.1834, 0.3092, 0.7083], ["P", "2i", 0.3653, 0.8359, 0.8269], ["O", "2i", 0.033, 0.28, 0.5862], ["O", "2i", 0.0809, 0.4106, 0.8653], ["O", "2i", 0.2146, 0.834, 0.6846], ["O", "2i", 0.318, 0.0767, 0.8363], ["O", "2i", 0.3329, 0.4303, 0.5905], ["O", "2i", 0.3338, 0.6959, 0.0335], ["O", "2i", 0.413, 0.2179, 0.2352]], "relaxed_in": "r²SCAN", "starting_structure": "a calculated one from the Materials Project"}, "ground_state": {"method": "r²SCAN", "program": "dft", "energy_above_hull_meV_per_atom": 39, "magnetic_order": "none"}, "notes_on_the_results": {"notes": ["Of the 4.90 that the ions add to the mean permittivity, 0.67 comes from the vibration at 187 cm⁻¹ (kinetic energy 52% O, 25% Sn and 14% Zn), 0.50 from that at 138 cm⁻¹ (69% O, 16% P and 13% Zn) and 0.45 from that at 77 cm⁻¹ (39% O, 34% Sn and 19% Zn). The lowest vibration that adds 0.1 or more is at 51 cm⁻¹ (40% Sn, 34% O and 18% Zn), and adds 0.16. The polar vibrations' mean frequency, weighted by what each adds and taken over inverse squares, is 142 cm⁻¹.", "The lowest optical vibration's kinetic energy is 40% Sn, 34% O and 18% Zn, and the highest one's 59% O and 41% P.", "The structure's symmetry forbids piezoelectricity.", "The remaining notes are on the crystal's structure and ground state.", "Another structure of this formula, one from the Materials Project in space group P2_1/c, lies 7 meV per atom below the crystal."]}, "run_times": {"this_property": ["r²SCAN DFPT Γ-point phonons, permittivity and Born charges with their ground state (22 atoms, 36 k-points, further k-points of its own for the field's response): 89 s on 16 vCPUs (Intel Xeon)."]}}